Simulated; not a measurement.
{"formula": "Ca2SiO4", "space_group": "I4/mmm", "property": "point defect", "of": {"defect": "Yb on Ca's site"}, "method": {"name": "r²SCAN supercell at one k-point, searched from several starting structures in PBEsol, corrected for its size, and set against HSE06's band edges", "program": "VASP 6.6.1, with our DFT code for the band edges and the permittivity, and pydefect 0.10.1 for the correction", "known_error": "Levels of a 4f shell weren't checked against measurement, but in r²SCAN Eu's lay 1.1 and 2.9 eV nearer the valence band, in two crystals, than an empirical model of spectra puts them; formation energies were 0.5 eV off for Schottky and Frenkel pairs, nearly all in halides, and a like calculation of neutral oxygen vacancies was 0.8 eV off."}, "notes": ["Charges from +2 to −2 were calculated, in a supercell of 63 atoms whose images lie 9.5 Å apart. There, at one mean-value k-point, away from Γ, VASP relaxed 16 defect structures with PBEsol, and then, with r²SCAN, the best at each charge that the defect held. A relaxation stops, often at its first step in the second functional, once it is predicted to gain under 4 meV more in the first or 8 meV in the second, and that gain is counted. One that runs out of steps may have up to 50 meV left. The size correction (after Kumagai and Oba) uses a static permittivity of 11.7 to 16.3 by axis.", "An electron that might trap itself beside it wasn't sought. Only the nearest neighbours are listed, so longer bonds may be left out.", "The remaining notes are on the crystal's structure and ground state.", "The gap in r²SCAN is typically 20 to 30% too narrow, by our tests."], "caution": "Some of these results are doubtful; see the notes after them.", "values": {"stable_charges": null, "transition_levels": null, "formation_energy_with_fermi_level_at_valence_band_top_eV": null, "formation_energy_with_fermi_level_in_mid_gap_eV": null}, "structure": {"cell": {"a": 3.567, "c": 11.637}, "sites": [["Ca", "4e", 0, 0, 0.3538], ["Si", "2a", 0, 0, 0], ["O", "4c", 0, 0.5, 0], ["O", "4e", 0, 0, 0.1553]], "relaxed_in": "r²SCAN", "starting_structure": "a calculated one from the Materials Project"}, "ground_state": {"method": "r²SCAN", "program": "our DFT code", "energy_above_hull_meV_per_atom": 153, "magnetic_order": "none"}, "notes_on_the_results": {"notes": ["The band edges are HSE06's, by our DFT code, 6.1 eV apart. Aligned by the mean electrostatic potential, HSE06's valence-band top lies 0.80 eV below r²SCAN's, and its conduction-band bottom 0.41 eV above r²SCAN's, whose gap is 4.92 eV with the supercell's settings. Unless it is said below, a deep level stays put while those edges move, so its depth changes by that edge's shift.", "The defect's levels aren't settled, since at a charge of +2 a run didn't finish or didn't settle.", "The study goes on without counting those runs of the defect, so none of the numbers below is settled. That leaves no calculated state at a charge of +2, though one there may be stable. It may lie far lower, so any formation energy below may be far too high, and any charge beyond those that were calculated is a guess. As the Fermi level rises through the gap, the defect's charge goes from +1 to 0. (+1/0) lies 3.31 eV above the valence-band top and 2.82 eV below the conduction-band bottom.", "At a charge of 0, it has 9 O at 2.31 to 2.53 Å, where Ca had 9 O at 2.31 to 2.52 Å. At a charge of +1, with one unpaired electron and 91% of the atoms' spin on one Yb, it has 9 O at 2.25 to 2.44 Å, where Ca had 9 O at 2.31 to 2.52 Å.", "Formation energy, not settled: 0.09 eV with the Fermi level in mid-gap (−2.97 eV at the valence-band top and 0.34 eV at the conduction-band bottom), under the conditions of growth that favour the defect most, with chemical potentials, counted from the elements at 0 K, of −1.42 eV for Yb and −1.43 eV for Ca, in equilibrium with solid Ca₃SiO₅ from the Materials Project, solid Ca₈Si₅O₁₈ from the Materials Project, solid YbSi₂ from the Materials Project and solid Yb₃SiO₆ (structure by analogy). Where the energy is below zero, the defect would form until it had moved the Fermi level. These energies put the crystal 129 meV per atom above its competing phases of other formulas, so it is taken as level with them, which narrows the chemical potentials' range or fixes them.", "At a charge of 0 the defect can capture a hole from the valence-band top, which frees 3.31 eV. Its luminescence isn't settled, since its levels aren't, so these numbers are only for information. The atoms then move, by 1.2 amu^½ Å in mass-weighted distance, and give 0.88 eV to phonons, so the emission peaks at 2.43 eV. Of that relaxation, 0.44 eV is the correction for the cell's size, mostly for the ions' polarisation beyond it. The motion and its forces are only those within the cell. By the forces that set off that motion, the phonons' mean energy is 62 meV, and so the Huang–Rhys factor is 14. That makes the band 0.55 eV wide at half its height in the cold, and 0.60 eV at 300 K. The two states' parabolas cross 1.7 eV up, which is the classical barrier to capture without light. Any error in HSE06's gap passes into these energies.", "At a charge of +2 at least one starting structure didn't settle, or rearranged the whole cell, and is left out. Where Yb has a partly filled d or f shell, its levels are less sure, since r²SCAN misplaces such a shell. Spin–orbit coupling is left out, though it is strong in the f shell of Yb.", "The remaining notes are on the crystal's structure and ground state.", "The crystal lies 153 meV per atom above another structure of this formula, a measured one (COD 9014595) in space group Pnma."]}, "run_times": {"this_property": ["Our DFT code, r²SCAN single point (7 atoms, 147 k-points): 5 s on 4 vCPUs (AMD EPYC).", "Our DFT code, HSE06 single point with band energies (7 atoms, 64 k-points, bands at 2 k-points): 86 s on 16 vCPUs (AMD EPYC).", "Our DFT code, r²SCAN single point with band energies (7 atoms, 243 k-points, bands at 4 k-points): 5 s on 4 vCPUs (AMD EPYC).", "Our DFT code, r²SCAN DFPT Γ-point phonons, permittivity and Born charges with their ground state (7 atoms, 147 k-points, further k-points of its own for the field's response): 17 s on 4 vCPUs (AMD EPYC).", "pydefect, finite-size charge corrections, 16 runs: 2 to 4 s each on 4 vCPUs, summing to 38 s.", "Its runs, timed or not, include those on the perfect crystal, and any on an element, but not those behind its hull of competing phases."]}}